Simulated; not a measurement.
{"material": "amorphous SiO₂/largely crystalline HfO₂ with an oxide layer of 50% Ta and 50% Tl", "family": "dipole layers between amorphous silica and largely crystalline hafnia", "design": {"dopant": "Tl", "codopant": "Ta", "share": 50}, "added_cations_1e14_per_cm2": {"Ta": 3.63, "Tl": 3.63}, "method": "Learned potentials made this structure. NEP89 quenched the two films, and PET-MAD relaxed them, and then, with every mass set to 25 u, melted the middle of the stack at 5000 K, held it at 3200 K for 4.5 ps, cooled it to 1400 K in 9 ps and then to 100 K, and relaxed it. r²SCAN at 500 eV (PAW, Γ point, dipole correction) then relaxed it for up to 12 steps, towards 0.12 eV/Å. Atoms tagged 0 stayed where the potentials put them, and those tagged 2 moved as one body. The undoped stacks' and crystalline oxides' values were calculated beforehand in the DFT code, with the same PAW files. A threshold shift is the vacuum step of a blank, which is the same stack with a layer of HfO₂, less this stack's.", "check_against_measurements": "This method missed its check: for six elements, differences between mean shifts were 0.32 V off, where 0.25 was allowed and predicting no change gives 0.44. That supports a large change's direction, and not its size. The other quantities are unchecked. No measured shift was compared for Tl.", "limits": "There is no silicon channel, gate metal or fixed charge, and the layer was put at the interface by hand. The potentials have no explicit long-range electrostatics. PET-MAD's energies favour large dipoles more than r²SCAN's do, so it probably exaggerates differences between layers. The slab's free faces can set its gap. The melt's height is fixed by an assumed volume for each oxide, which the added thickness mostly repeats.", "note": "This is one small glass. Its step scatters from glass to glass by 0.6 to 1.2 V, depending on the layer, so only the mean of many is a prediction. A state's shares are as the DFT code divides it among the atoms, and another division would give other shares.", "zero_of_the_shifts": "The blank only adds HfO₂ to HfO₂, which should shift nothing, yet its vacuum step lies 0.26 ± 0.05 V from that of the stack with no layer, for an unknown cause. So the zero of these shifts is unsure by about that much, and those from the blank were mostly more negative than the measured ones.", "threshold_shift_of_all_cells_V": {"mean": -0.627, "standard_error": 0.073, "cells": 128, "mean_from_the_stack_with_no_layer": -0.362}, "r2SCAN": {"vacuum_step_hafnia_less_silica_eV": -0.962, "slab_gap_eV": 3.785, "highest_filled_state_shares": {"Si": 0.03, "O": 0.71, "Hf": 0.0, "Tl": 0.25, "Ta": 0.01}, "lowest_empty_state_shares": {"Si": 0.01, "O": 0.39, "Hf": 0.13, "Tl": 0.05, "Ta": 0.42}, "threshold_shift_V": -0.97, "largest_force_left_eV_per_angstrom": 0.11, "dopants": {"Ta": {"effective_coordination_number": 5.08, "oxygen_bond_angstrom": 1.935, "share_of_its_oxygens_on_Si": 0.16, "share_of_its_oxygens_on_Hf": 0.68}, "Tl": {"effective_coordination_number": 2.95, "oxygen_bond_angstrom": 2.603, "share_of_its_oxygens_on_Si": 0.46, "share_of_its_oxygens_on_Hf": 0.54}}, "Si_O_Si_bridges": 45, "oxygens_on_one_Si": 7, "O_O_bonds": 0}, "structure_from_the_learned_potentials": {"cell_angstrom": [10.5, 10.5, 29.0], "elements": "Si O O O O Si Si O O O Si O Si O O Si Si O Si Si O O O O O O O Si O O Si O O O O O O O Si O Si Si O O Si O Si O O O O Si O O O O Si O O O Si O O Si O O Si O O Si Si Si O Hf Hf O O O O O O O O Hf O Hf O O O O O Hf O Hf O Hf O O O O O Hf Hf O O Hf Hf O O O O O Hf Hf O O O O Hf Hf O O O O Hf Hf O O O O Hf Hf O O Hf Hf O Hf Hf O O O Hf O Tl O Ta Ta Ta Ta O O O Tl O O O Tl O Tl O O O O", "tags": "00000101101101110010101010110010110000110110010101101101111000011010010022122212111111222121212112212111221211122211112212211211122222211221221111111111111111111111", "positions_angstrom": [[2.89, 8.423, 5.65], [7.888, 6.806, 5.998], [8.286, 2.009, 6.977], [9.665, 8.575, 5.502], [4.387, 8.602, 5.075], [9.078, 1.23, 12.445], [6.776, 9.222, 8.532], [4.185, 3.487, 9.682], [7.114, 3.55, 15.057], [8.072, 8.752, 7.668], [10.111, 6.543, 14.925], [9.473, 4.694, 15.048], [1.938, 3.24, 6.717], [7.216, 10.492, 9.424], [9.85, 8.382, 12.008], [9.046, 5.135, 9.752], [1.843, 8.073, 8.191], [3.144, 2.26, 6.238], [9.553, 8.994, 13.507], [1.388, 6.0, 6.192], [5.973, 1.952, 10.453], [4.971, 0.527, 5.485], [0.979, 5.925, 15.761], [1.742, 9.541, 5.293], [7.692, 5.065, 10.53], [8.966, 5.626, 8.187], [0.496, 0.545, 18.244], [8.653, 3.302, 14.736], [0.643, 9.047, 7.65], [0.4, 2.81, 6.413], [0.054, 2.274, 9.846], [2.182, 4.626, 5.954], [4.13, 7.366, 11.078], [9.793, 3.652, 9.62], [7.006, 9.18, 5.24], [5.868, 2.868, 5.929], [1.496, 6.551, 7.724], [10.315, 5.756, 5.895], [2.627, 6.874, 10.755], [6.23, 8.102, 9.598], [8.16, 8.385, 6.074], [6.55, 0.483, 10.817], [7.623, 0.662, 12.006], [10.125, 0.452, 6.022], [8.85, 5.644, 6.563], [1.604, 2.654, 10.468], [0.329, 9.528, 6.112], [2.082, 8.043, 9.756], [4.987, 1.571, 7.989], [9.983, 1.427, 11.116], [1.629, 6.976, 12.024], [9.874, 1.693, 6.994], [2.37, 8.179, 16.492], [5.405, 9.884, 11.262], [2.157, 7.042, 5.215], [6.332, 7.624, 12.317], [5.531, 8.22, 11.066], [2.546, 5.32, 10.265], [9.831, 0.118, 13.382], [5.635, 9.435, 7.405], [4.702, 1.822, 6.396], [6.578, 3.609, 8.291], [3.113, 8.473, 7.267], [10.471, 6.87, 11.937], [8.88, 2.616, 13.27], [1.97, 3.516, 8.302], [2.595, 3.784, 9.742], [10.328, 1.296, 8.479], [8.047, 4.34, 6.099], [5.47, 2.685, 9.088], [7.188, 3.207, 6.821], [5.518, 9.542, 5.792], [3.504, 1.962, 22.097], [0.003, 0.491, 23.49], [1.491, 6.912, 17.737], [6.999, 1.961, 22.102], [5.248, 4.448, 23.867], [5.254, 6.89, 23.918], [5.221, 8.459, 20.258], [5.255, 9.698, 23.864], [8.629, 3.336, 20.247], [6.604, 6.084, 14.803], [8.802, 9.267, 20.17], [5.319, 7.146, 18.374], [1.446, 5.739, 19.687], [10.309, 4.533, 19.789], [10.5, 4.489, 21.91], [10.498, 7.212, 22.105], [0.008, 9.74, 21.906], [3.395, 3.347, 18.536], [1.756, 9.695, 23.861], [3.306, 4.899, 19.807], [3.5, 4.49, 21.912], [3.576, 9.813, 19.761], [0.001, 1.964, 22.104], [7.012, 4.526, 19.696], [10.26, 5.467, 17.84], [3.501, 7.21, 22.108], [8.749, 4.449, 23.866], [8.658, 5.888, 19.773], [7.005, 7.208, 22.099], [0.21, 3.928, 16.52], [8.717, 7.037, 18.022], [1.897, 0.65, 20.246], [1.755, 1.637, 23.914], [3.504, 0.491, 23.489], [4.032, 9.113, 15.984], [8.747, 6.893, 23.925], [5.302, 5.716, 19.82], [4.596, 3.576, 15.685], [6.088, 8.786, 15.935], [3.507, 9.735, 21.907], [7.002, 5.742, 23.494], [8.75, 3.079, 22.392], [5.133, 0.528, 20.205], [4.405, 8.99, 18.002], [3.81, 0.511, 15.367], [7.053, 5.762, 17.753], [7.0, 0.493, 23.493], [8.751, 8.328, 22.39], [3.32, 6.551, 18.536], [1.749, 4.445, 23.866], [8.755, 9.702, 23.858], [4.823, 6.084, 16.625], [5.202, 1.953, 18.748], [1.75, 8.326, 22.39], [1.879, 8.586, 20.173], [7.128, 8.245, 18.441], [0.223, 3.092, 18.359], [5.249, 1.642, 23.92], [5.25, 3.081, 22.392], [5.254, 8.327, 22.391], [1.745, 6.887, 23.92], [7.002, 9.738, 21.909], [10.496, 5.741, 23.496], [6.85, 9.792, 19.758], [1.667, 3.266, 20.316], [1.752, 3.079, 22.39], [3.498, 5.74, 23.497], [10.476, 8.133, 18.338], [8.749, 1.641, 23.919], [7.002, 4.486, 21.911], [0.25, 9.705, 19.73], [6.853, 0.77, 18.406], [3.193, 5.945, 14.167], [8.98, 6.979, 16.046], [1.801, 1.91, 18.823], [6.375, 7.856, 14.317], [3.293, 2.303, 15.27], [6.082, 4.73, 16.286], [4.439, 8.17, 14.196], [9.437, 2.453, 15.886], [10.02, 6.119, 13.298], [2.354, 0.504, 12.161], [0.025, 8.196, 14.536], [10.123, 6.12, 10.56], [8.014, 8.832, 13.97], [6.166, 4.683, 12.132], [2.755, 2.556, 13.59], [8.671, 0.104, 16.622], [5.444, 3.196, 20.292], [6.304, 3.505, 17.865], [1.823, 2.699, 16.372], [3.428, 0.898, 18.228]]}, "structure_after_r2SCAN": {"cell_angstrom": [10.5, 10.5, 29.0], "elements": "Si O O O O Si Si O O O Si O Si O O Si Si O Si Si O O O O O O O Si O O Si O O O O O O O Si O Si Si O O Si O Si O O O O Si O O O O Si O O O Si O O Si O O Si O O Si Si Si O Hf Hf O O O O O O O O Hf O Hf O O O O O Hf O Hf O Hf O O O O O Hf Hf O O Hf Hf O O O O O Hf Hf O O O O Hf Hf O O O O Hf Hf O O O O Hf Hf O O Hf Hf O Hf Hf O O O Hf O Tl O Ta Ta Ta Ta O O O Tl O O O Tl O Tl O O O O", "tags": "00000101101101110010101010110010110000110110010101101101111000011010010022122212111111222121212112212111221211122211112212211211122222211221221111111111111111111111", "positions_angstrom": [[2.89, 8.423, 5.65], [7.888, 6.806, 5.998], [8.286, 2.009, 6.977], [9.665, 8.575, 5.502], [4.387, 8.602, 5.075], [9.134, 1.161, 12.409], [6.776, 9.222, 8.532], [4.187, 3.482, 9.67], [7.218, 3.395, 14.974], [8.072, 8.752, 7.668], [10.18, 6.467, 14.863], [9.545, 4.619, 15.002], [1.938, 3.24, 6.717], [7.217, 10.49, 9.42], [9.818, 8.305, 11.952], [9.066, 5.115, 9.74], [1.843, 8.073, 8.191], [3.144, 2.26, 6.238], [9.566, 8.914, 13.459], [1.388, 6.0, 6.192], [5.964, 1.935, 10.45], [4.971, 0.527, 5.485], [1.055, 5.845, 15.68], [1.742, 9.541, 5.293], [7.727, 5.073, 10.543], [8.966, 5.626, 8.187], [0.561, 0.442, 18.181], [8.769, 3.215, 14.686], [0.643, 9.047, 7.65], [0.4, 2.81, 6.413], [0.066, 2.26, 9.841], [2.182, 4.626, 5.954], [4.142, 7.376, 11.069], [9.768, 3.617, 9.604], [7.006, 9.18, 5.24], [5.868, 2.868, 5.929], [1.496, 6.551, 7.724], [10.315, 5.756, 5.895], [2.646, 6.88, 10.748], [6.232, 8.095, 9.584], [8.16, 8.385, 6.074], [6.563, 0.473, 10.82], [7.649, 0.658, 11.991], [10.125, 0.452, 6.022], [8.85, 5.644, 6.563], [1.601, 2.674, 10.469], [0.329, 9.528, 6.112], [2.093, 8.049, 9.752], [4.987, 1.571, 7.989], [10.024, 1.36, 11.077], [1.646, 6.973, 12.011], [9.874, 1.693, 6.994], [2.422, 8.042, 16.419], [5.437, 9.862, 11.278], [2.157, 7.042, 5.215], [6.382, 7.55, 12.267], [5.558, 8.198, 11.063], [2.573, 5.33, 10.246], [9.866, 0.031, 13.33], [5.635, 9.435, 7.405], [4.702, 1.822, 6.396], [6.578, 3.609, 8.291], [3.113, 8.473, 7.267], [10.494, 6.821, 11.899], [9.02, 2.556, 13.217], [1.97, 3.516, 8.302], [2.6, 3.791, 9.74], [10.328, 1.296, 8.479], [8.047, 4.34, 6.099], [5.471, 2.68, 9.088], [7.188, 3.207, 6.821], [5.518, 9.542, 5.792], [3.616, 1.806, 22.006], [0.115, 0.336, 23.399], [1.59, 6.811, 17.728], [7.111, 1.805, 22.01], [5.36, 4.293, 23.775], [5.366, 6.734, 23.826], [5.32, 8.318, 20.163], [5.367, 9.542, 23.772], [8.764, 3.19, 20.147], [6.697, 5.917, 14.712], [8.903, 9.132, 20.075], [5.417, 6.998, 18.264], [1.571, 5.605, 19.662], [10.429, 4.408, 19.704], [10.612, 4.334, 21.818], [10.61, 7.057, 22.013], [0.12, 9.585, 21.814], [3.497, 3.203, 18.438], [1.868, 9.54, 23.769], [3.435, 4.746, 19.723], [3.612, 4.334, 21.82], [3.68, 9.666, 19.669], [0.113, 1.808, 22.012], [7.132, 4.374, 19.612], [10.376, 5.377, 17.78], [3.613, 7.055, 22.016], [8.861, 4.293, 23.774], [8.766, 5.746, 19.699], [7.118, 7.053, 22.007], [0.35, 3.851, 16.422], [8.813, 6.919, 17.965], [2.002, 0.512, 20.171], [1.867, 1.481, 23.822], [3.616, 0.335, 23.397], [4.07, 8.965, 15.907], [8.859, 6.738, 23.833], [5.428, 5.573, 19.715], [4.754, 3.334, 15.644], [6.118, 8.561, 15.923], [3.619, 9.58, 21.815], [7.114, 5.587, 23.402], [8.862, 2.923, 22.301], [5.229, 0.392, 20.107], [4.454, 8.817, 17.921], [3.815, 0.332, 15.229], [7.173, 5.616, 17.651], [7.112, 0.338, 23.401], [8.863, 8.173, 22.298], [3.432, 6.373, 18.441], [1.861, 4.29, 23.774], [8.867, 9.546, 23.766], [4.911, 5.884, 16.524], [5.309, 1.802, 18.654], [1.863, 8.171, 22.298], [1.984, 8.439, 20.028], [7.216, 8.1, 18.369], [0.403, 3.009, 18.243], [5.361, 1.486, 23.828], [5.362, 2.925, 22.3], [5.366, 8.171, 22.299], [1.857, 6.732, 23.828], [7.114, 9.583, 21.817], [10.608, 5.586, 23.404], [6.949, 9.649, 19.67], [1.79, 3.114, 20.23], [1.864, 2.923, 22.298], [3.61, 5.585, 23.405], [10.557, 8.034, 18.264], [8.861, 1.486, 23.828], [7.114, 4.331, 21.819], [0.34, 9.584, 19.645], [6.95, 0.614, 18.31], [3.215, 5.791, 14.151], [9.059, 6.896, 15.987], [1.916, 1.772, 18.755], [6.441, 7.701, 14.284], [3.415, 2.153, 15.113], [6.201, 4.56, 16.222], [4.496, 7.984, 14.15], [9.561, 2.372, 15.831], [10.053, 6.039, 13.238], [2.416, 0.446, 12.012], [0.069, 8.121, 14.457], [10.183, 6.062, 10.517], [8.037, 8.759, 13.945], [6.199, 4.606, 12.109], [2.984, 2.422, 13.4], [8.844, 0.026, 16.58], [5.55, 3.051, 20.197], [6.451, 3.344, 17.8], [1.932, 2.635, 16.147], [3.52, 0.75, 18.127]]}, "run_times": ["melt and quench of 2 cells with the learned potential PET-MAD, 64 runs (164 atoms): 2,117 to 5,622 s each on 4 vCPUs (AMD EPYC, Intel Xeon).", "r²SCAN relaxation, 128 runs (164 atoms): 115 to 777 s each on 16 vCPUs (AMD EPYC, Intel Xeon).", "HSE06 single point, 4 runs (164 atoms): 643 to 810 s each on 16 vCPUs (AMD EPYC)."]}